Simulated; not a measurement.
{"reaction": "[Fe(H₂O)₆]³⁺ + NO₂⁻ ⇌ [Fe(NO₂)(H₂O)₅]²⁺ + H₂O", "what": "Binding of NO₂⁻, to give Fe(III) with 1 × nitrite, at a net charge of +2", "ligand": {"name": "nitrite", "as_a_neutral_molecule": "HNO₂", "SMILES_without_its_movable_protons,_and_with_its_donors_numbered": "[O-:1][N:3]=[O:2]"}, "about": "An equilibrium in water at 25 °C and infinite dilution, of the sort that decides what wet etches, cleans and polishes dissolve and keep in solution. A complex here has one central atom, and is given in its lowest form found, with whatever number of bound waters that has. Ions and ligands are crossed to fill series, so many of these species would really precipitate, polymerise or react further, or form too slowly to be seen, and none of that is considered.", "series": ["Binding of NO₂⁻, to give M(III) with 1 × nitrite, at a net charge of +2", "Binding of L, with a charge of −1, to give Fe(III) with 1 × L, at a net charge of +2", "Binding of NO₂⁻, to give Fe(III) with n × nitrite, at a net charge of +3 − n"], "method": {"solvent": "There are two models of the water, both inside a continuum. The fuller one gives each solute 12 explicit outer waters, beyond any that are bound to its centre. The other has no outer waters. The continuum has no hydrogen bonds, and hydrates small or highly charged ions too weakly, so without outer waters a reaction that neutralises charge is often too favourable by many powers of ten.", "structures": "The learned potential OrbMol-v2, with a cheap continuum and corrections from DFT, searched the number of bound waters, the donors, the protons' places, the shape and the conformation. The lowest forms were then relaxed in B3LYP-D4 by PySCF, in C-PCM water with SMD's radii, with def2-SVP on H to F, def2-TZVP on heavier atoms (less the main groups' f functions), and diffuse functions on N, chalcogens and halogens. They were ranked by their free energy in ωB97M-V, the main method, less 8 kJ/mol for each bound water, which is our estimate of its gain from outer waters. The lowest was given outer waters, as were any close second and any likely form with one or two more bound waters, which may last only among outer ones. The lowest of those was then taken, by that method and the potential's vibrations, or by DFT's own where those were in doubt. It's used in every method. The model with no outer waters uses the form from which that cluster was begun, which needn't be its own lowest. Except under its clusters, a species is described below as it is with no outer waters.", "outer_waters": "The learned potential searched about 250 arrangements of the outer waters on that form, and B3LYP-D4 relaxed the whole of the likeliest cluster in which the solute keeps its protons and ligands. Its vibrations are from one-sided differences of DFT's forces, less the potential's estimate of their anharmonic error. A solute X has the chemical potential of X(H₂O)₁₂, less that of (H₂O)₁₂ at a twelfth of the liquid's concentration. One minimum so stands for the liquid's many arrangements. Bound waters may come off as it relaxes, which leaves more than 12 outer ones, and those further ones are subtracted at water's own chemical potential. The solute's conformation isn't searched again among the waters, so it may keep an inner hydrogen bond that they would really open. A free ligand, or an ion with only water's ligands, usually has the mean of two or three independent searches. Any CCSD(T) value with outer waters is ωB97M-V's, plus what CCSD(T) changes in the reaction without them, in which each proton is for this counted as H₃O⁺ less H₂O. There is none if a species has another form among the waters.", "free_energies": "All methods share the terms for nuclear motion: a rigid rotor with B3LYP-D4's unscaled harmonic vibrations, from differences of its forces, with Grimme's free-rotor entropy for modes under about 100 cm⁻¹. Small imaginary wavenumbers, which waters' nearly free turns often give, count as real. The terms include the spin's multiplicity and the symmetry number, which for a complex and its clusters is that of its donors on the nearest ideal polyhedron, halved if it's chiral and its ligand isn't. A linear complex has the whole molecule's, if that is larger. Other forms, conformers and orbital degeneracy aren't counted. Solutes are at 1 mol/L, and water is the pure liquid.", "stand_ins": "So it searched again, with a closed-shell element standing in for the centre, for the forms of [Fe(NO₂)(H₂O)₅]²⁺. DFT relaxed both results with the real element, and the second was taken if it was clearly lower or a new form.", "energies": "Final energies are single points by PySCF, in the def2-TZVPD basis with density fitting, in SMD's continuum of water at 25 °C, with SMD18's radii for Br and I and at least 2 Å for each metal. Elements past Kr have def2's scalar-relativistic core potentials, and there is no other relativity, no spin–orbit coupling and no counterpoise correction. The second continuum is C-PCM, with 1.2 times the van der Waals radii (1.32 Å for H, and at least 2.4 Å for metals) and no surface tensions. The values in a vacuum are on the same structures. There most ions with two or more negative charges don't bind their last electrons, which only the basis holds in. Open shells are unrestricted. Several fillings of the centre's open shell were tried where its levels lie close.", "water": "With outer waters, a water molecule's chemical potential is the step from (H₂O)₁₂ to (H₂O)₁₃, by the means of about 16 searches of each. Without them, it's that of one molecule in the continuum, at 55.34 mol/L.", "properties": "Charges, spins and Wiberg's bond orders are of ωB97M-V's orbitals in SMD, in intrinsic atomic orbitals that are built on the free atoms' Hartree–Fock orbitals. The frontier levels are that calculation's too, where the lowest empty one is often a diffuse state, and the dipole is about the centre of mass.", "tests": "Of 464 species that were searched again with twice the starts, 13 came out over 14 kJ/mol lower with outer waters, which is 2.5 powers of ten in a constant, and 13 as much higher. The largest fall was 25 kJ/mol. Of 925 searches of outer waters on ions that had several, 1 ended over 25 kJ/mol above their middle one, or the lower of two. Such a stray is left out, but wouldn't be noticed in a complex with a ligand, which nearly always has only one. In 189 reactions with no outer waters, ωB97M-V/def2-QZVPPD was 2.9 kJ/mol from the main method on average (4.2% of their free energies' mean size). In 189 reactions with no outer waters, ωB97M-V by Psi4 was 0.9 kJ/mol from the main method on average (1.3% of their free energies' mean size).", "runs": "The runs below include those on rival forms, whose warnings needn't apply to the forms that are used."}, "results": [{"model": "with 12 outer waters", "equation": "[Fe(H₂O)₆]³⁺ + NO₂⁻ ⇌ [Fe(NO₂)(H₂O)₅]²⁺ + H₂O", "known_error": "Against 553 binding constants that were measured, or follow from measured constants, ωB97M-V's values with 12 outer waters were 2.5 powers of ten off on average (50% of their mean size), with a mean error of +1.8. The other methods' average misses were: PBE0-D3(BJ) 3.3, r²SCAN-D4 2.9, CCSD(T) 2.5 (on 131). Between like-charged cases that differ only in the ion or the ligand, the 2741 changes were off by 67% of their measured mean size, and 92% of the 1754 of a power of ten or more had the right sign. Within one oxidation state, the 2708 changes were off by 67% of their measured mean size, and 92% of the 1736 of a power of ten or more had the right sign. The check of ωB97M-V, whose marks were 2 powers of ten, 50% and 85%, was missed. For the 172 with a ligand that we class, like this one, as binding by two donors, the mean error was +2.3, with a standard deviation of 1.8. For the 51 with this case's charges, the mean error was +0.3, with a standard deviation of 2.1. For the 19 with this ion, the mean error was +2.4, with a standard deviation of 4.2. For the 2 with this ligand, the mean error was +1.4.", "scatter": "Independent searches of one solute's outer waters scatter by about 6 kJ/mol, which here is a standard deviation of about 1.3 in the value.", "log₁₀ K of binding": {"ωB97M-V": 0.7, "PBE0-D3(BJ)": -0.3, "r²SCAN-D4": 1.5}, "agreement": "The 3 methods differ in sign, and span 1.8. They share the structures and the model of the water, whose errors aren't in that spread."}, {"model": "with no outer waters", "equation": "[Fe(H₂O)₆]³⁺ + NO₂⁻ ⇌ [Fe(NO₂)(H₂O)₅]²⁺ + H₂O", "known_error": "Against 553 binding constants that were measured, or follow from measured constants, ωB97M-V's values with no outer waters were 9.3 powers of ten off on average (185% of their mean size), with a mean error of +9.3. The other methods' average misses were: PBE0-D3(BJ) 10.0, r²SCAN-D4 10.1, LC-ωPBE-D3(BJ) 10.4, CCSD(T) 9.1 (on 188). Between like-charged cases that differ only in the ion or the ligand, the 2741 changes were off by 121% of their measured mean size, and 93% of the 1754 of a power of ten or more had the right sign. Within one oxidation state, the 2708 changes were off by 120% of their measured mean size, and 93% of the 1736 of a power of ten or more had the right sign. The check of ωB97M-V, whose marks were 2 powers of ten, 50% and 85%, was missed. For the 172 with a ligand that we class, like this one, as binding by two donors, the mean error was +9.8, with a standard deviation of 4.6. For the 51 with this case's charges, the mean error was +10.5, with a standard deviation of 5.4. For the 19 with this ion, the mean error was +18.2, with a standard deviation of 9.7. For the 2 with this ligand, the mean error was +3.7.", "log₁₀ K of binding": {"ωB97M-V": 8.5, "PBE0-D3(BJ)": 8.1, "r²SCAN-D4": 11.0, "LC-ωPBE-D3(BJ)": 7.7}, "agreement": "The 4 methods agree in sign, and span 3.3, or 39% of ωB97M-V's value. They share the structures and the model of the water, whose errors aren't in that spread.", "in_another_continuum": {"ωB97M-V in C-PCM": 14.6}}], "free_energy's_parts_kJ_per_mol": {"ωB97M-V energy in a vacuum": -1272.3, "ωB97M-V SMD solvation": 1211.1, "B3LYP-D4 nuclear motion, with spin and symmetry": 12.6, "total with no outer waters": -48.7, "ωB97M-V change to the model with outer waters": 44.8, "total with 12 outer waters": -3.8}, "species": [{"species": "[Fe(H₂O)₆]³⁺", "spin": "sextet", "spins_tried": ["sextet"], "ωB97M-V_⟨S²⟩": 8.754, "coordination_number": 6, "shape": "octahedral", "bonds_to_the_centre": [{"donor": "H₂O", "B3LYP-D4_lengths_Å": [2.031, 2.032, 2.033, 2.034, 2.035, 2.036], "ωB97M-V_bond_orders": [0.27, 0.26, 0.27, 0.27, 0.27, 0.27]}], "ωB97M-V_charges_e": {"Fe": 2.03, "H₂O, on average": 0.16}, "ωB97M-V_spin_on_the_centre": 4.42, "most_positive_proton": {"on": "O", "ωB97M-V_charge_e": 0.46, "B3LYP-D4_bond_length_Å": 0.974}, "ωB97M-V_levels_eV": {"highest filled": -12.939, "lowest empty": -2.692}, "ωB97M-V_dipole_D": 3.85, "ωB97M-V_SMD_solvation_energy_kJ_per_mol": -1959.8, "B3LYP-D4_zero_point_energy_kJ_per_mol": 389.2, "symmetry_number": 24, "searched": {"relaxations by the learned potential": 264, "constitutions ranked by DFT": 7, "forms that DFT began to relax": 4}, "its_clusters_with_outer_waters": [{"hydrogen_bonds_given_to_the_outer_waters": 12, "hydrogen_bonds_taken_from_them": 2, "ωB97M-V_charge_on_them_e": 1.03, "B3LYP-D4_bonds_to_the_centre_Å": {"H₂O": [2.023, 2.024, 2.038, 2.044, 2.055, 2.057]}, "ωB97M-V_chemical_potential_less_that_with_no_outer_waters_kJ_per_mol": -102.1}, {"hydrogen_bonds_given_to_the_outer_waters": 12, "hydrogen_bonds_taken_from_them": 1, "ωB97M-V_charge_on_them_e": 1.04, "B3LYP-D4_bonds_to_the_centre_Å": {"H₂O": [2.01, 2.022, 2.025, 2.03, 2.066, 2.083]}, "ωB97M-V_chemical_potential_less_that_with_no_outer_waters_kJ_per_mol": -101.3}, {"hydrogen_bonds_given_to_the_outer_waters": 12, "hydrogen_bonds_taken_from_them": 1, "ωB97M-V_charge_on_them_e": 1.06, "B3LYP-D4_bonds_to_the_centre_Å": {"H₂O": [2.021, 2.022, 2.025, 2.046, 2.066, 2.074]}, "ωB97M-V_chemical_potential_less_that_with_no_outer_waters_kJ_per_mol": -102.6}]}, {"species": "NO₂⁻", "spin": "singlet", "ωB97M-V_most_negative_donor's_charge_e": -0.6, "ωB97M-V_levels_eV": {"highest filled": -8.761, "lowest empty": 1.874}, "ωB97M-V_dipole_D": 0.68, "ωB97M-V_SMD_solvation_energy_kJ_per_mol": -277.5, "B3LYP-D4_zero_point_energy_kJ_per_mol": 20.8, "symmetry_number": 2, "searched": {"relaxations by the learned potential": 132, "constitutions ranked by DFT": 1, "forms that DFT began to relax": 2}, "its_clusters_with_outer_waters": [{"hydrogen_bonds_given_to_the_outer_waters": 0, "hydrogen_bonds_taken_from_them": 5, "ωB97M-V_charge_on_them_e": -0.32, "ωB97M-V_chemical_potential_less_that_with_no_outer_waters_kJ_per_mol": 7.4}, {"hydrogen_bonds_given_to_the_outer_waters": 0, "hydrogen_bonds_taken_from_them": 5, "ωB97M-V_charge_on_them_e": -0.29, "ωB97M-V_chemical_potential_less_that_with_no_outer_waters_kJ_per_mol": 0.9}, {"hydrogen_bonds_given_to_the_outer_waters": 0, "hydrogen_bonds_taken_from_them": 5, "ωB97M-V_charge_on_them_e": -0.32, "ωB97M-V_chemical_potential_less_that_with_no_outer_waters_kJ_per_mol": 3.1}]}, {"species": "[Fe(NO₂)(H₂O)₅]²⁺", "spin": "sextet", "spins_tried": ["sextet"], "ωB97M-V_⟨S²⟩": 8.755, "coordination_number": 7, "shape": "pentagonal bipyramidal", "opposite_each_other": ["H₂O and H₂O", "H₂O and H₂O", "H₂O and O of NO₂", "H₂O and O of NO₂"], "bonds_to_the_centre": [{"donor": "O of NO₂", "B3LYP-D4_lengths_Å": [2.218, 2.232], "ωB97M-V_bond_orders": [0.27, 0.26]}, {"donor": "H₂O", "B3LYP-D4_lengths_Å": [2.033, 2.039, 2.08, 2.089, 2.156], "ωB97M-V_bond_orders": [0.26, 0.25, 0.24, 0.24, 0.18]}], "ωB97M-V_charges_e": {"Fe": 1.92, "NO₂": -0.63, "H₂O, on average": 0.14}, "ωB97M-V_spin_on_the_centre": 4.36, "most_positive_proton": {"on": "O", "ωB97M-V_charge_e": 0.457, "B3LYP-D4_bond_length_Å": 0.973}, "ωB97M-V_levels_eV": {"highest filled": -10.848, "lowest empty": -2.268}, "ωB97M-V_dipole_D": 16.6, "ωB97M-V_SMD_solvation_energy_kJ_per_mol": -995.5, "B3LYP-D4_zero_point_energy_kJ_per_mol": 353.6, "symmetry_number": 2, "searched": {"relaxations by the learned potential": 704, "constitutions ranked by DFT": 70, "forms that DFT began to relax": 18}, "other_forms": [{"form": "[Fe(NO₂)(H₂O)₅]²⁺", "spin": "sextet", "shape": "octahedral", "donors": {"N of NO₂": 1, "H₂O": 5}, "free_energy_above_it_with_no_outer_waters_kJ_per_mol": {"ωB97M-V": 21.2, "PBE0-D3(BJ)": 4.7, "r²SCAN-D4": 10.9, "LC-ωPBE-D3(BJ)": 10.9}}, {"form": "[Fe(NO₂)(H₂O)₄]²⁺", "spin": "sextet", "shape": "octahedral", "donors": {"O of NO₂": 2, "H₂O": 4}, "free_energy_above_it_with_no_outer_waters_kJ_per_mol": {"ωB97M-V": 18.2, "PBE0-D3(BJ)": 13.6, "r²SCAN-D4": 20.3, "LC-ωPBE-D3(BJ)": 11.4}}], "B3LYP-D4_harmonic_wavenumbers_cm⁻¹": "45i 49 65 108 118 127 144 154 165 171 179 187 206 211 230 237 269 294 316 324 343 351 358 396 417 418 444 496 631 639 656 663 706 897 1285 1384 1552 1570 1571 1576 1591 3714 3715 3717 3718 3723 3794 3795 3798 3798 3803", "B3LYP-D4_atoms_Å": "Fe 0.000 0.000 0.000; O -1.212 -1.234 -1.410; N -0.248 -1.811 -1.953; O 0.841 -1.435 -1.468; O -1.983 0.495 0.390; O 0.146 1.563 1.478; O -0.110 -1.478 1.392; O 2.070 0.072 0.272; O 0.107 1.427 -1.452; H -2.159 0.946 1.234; H -2.680 -0.171 0.259; H 0.493 1.282 2.343; H 0.695 2.319 1.203; H -0.873 -1.514 1.996; H 0.685 -1.707 1.904; H 2.585 -0.692 -0.042; H 2.421 0.310 1.148; H -0.617 2.074 -1.522; H 0.943 1.910 -1.576", "its_clusters_with_outer_waters": [{"hydrogen_bonds_given_to_the_outer_waters": 9, "hydrogen_bonds_taken_from_them": 1, "ωB97M-V_charge_on_them_e": 0.76, "B3LYP-D4_bonds_to_the_centre_Å": {"O of NO₂": [2.262, 2.307], "H₂O": [1.991, 2.04, 2.083, 2.102, 2.127]}, "ωB97M-V_chemical_potential_less_that_with_no_outer_waters_kJ_per_mol": -62.4}], "the_first_cluster's_B3LYP-D4_atoms_Å": "Fe 0.000 0.000 0.000; O -1.450 -1.044 -1.387; N -0.617 -1.711 -2.042; O 0.551 -1.503 -1.661; O -1.918 0.666 0.632; O 0.453 1.386 1.488; O -0.129 -1.560 1.230; O 2.098 -0.130 -0.049; O 0.082 1.409 -1.472; H -1.952 0.795 1.620; H -2.666 0.049 0.425; H 1.153 1.138 2.146; H 0.551 2.348 1.236; H -0.979 -1.730 1.756; H 0.664 -1.842 1.768; H 2.520 -1.038 -0.084; H 2.550 0.347 0.665; H -0.635 2.090 -1.375; H 0.941 1.933 -1.481; O 2.181 3.011 -1.327; H 2.968 2.580 -0.959; H 1.758 3.474 -0.564; O 2.164 0.415 3.302; H 2.264 -0.542 3.075; H 3.056 0.757 3.466; O 0.532 3.904 0.661; H 0.539 4.648 1.311; H -0.350 3.899 0.232; O 2.110 -2.195 2.509; H 2.142 -2.950 3.116; H 2.641 -2.443 1.712; O -2.363 -1.913 2.532; H -2.993 -1.839 1.785; H -2.398 -1.023 2.955; O 5.936 -2.552 -0.302; H 6.425 -2.647 0.531; H 6.287 -1.739 -0.699; O -1.817 3.133 -0.652; H -2.576 3.492 -1.137; H -2.152 2.374 -0.128; O 3.253 -2.512 0.071; H 4.234 -2.529 -0.078; H 2.878 -3.210 -0.489; O -3.814 -1.246 0.201; H -3.471 -1.601 -0.637; H -4.759 -1.084 0.056; O -0.005 1.047 4.899; H -0.036 0.476 5.682; H 0.812 0.782 4.416; O 0.580 5.964 2.466; H 0.425 5.673 3.378; H 1.440 6.412 2.497; O -2.170 0.734 3.308; H -2.893 1.252 3.693; H -1.383 0.867 3.903"}], "run_times": ["a search by a learned potential (OrbMol-v2, with a cheap continuum), with single points by B3LYP-D4 in C-PCM water in PySCF, 4 runs (3 to 22 atoms): 18 to 520 s each on 8 vCPUs (AMD EPYC, Intel Xeon).", "relaxation of the likeliest forms by B3LYP-D4 in C-PCM water, in PySCF, 3 runs (19 to 22 atoms): 554 to 1,222 s each on 8 vCPUs (AMD EPYC, Intel Xeon).", "a search by a learned potential (OrbMol-v2, with a cheap continuum), with single points and forces by B3LYP-D4 in C-PCM water in PySCF, 3 runs (22 atoms): 166 to 717 s each on 8 vCPUs (AMD EPYC).", "relaxation of the likeliest forms by B3LYP-D4 in C-PCM water, in PySCF, 2 runs (3 atoms): 17 to 52 s each on 4 vCPUs (AMD EPYC, Intel Xeon).", "vibrations by B3LYP-D4 in C-PCM water, in PySCF, 2 runs (3 atoms): 5 to 14 s each on 4 vCPUs (AMD EPYC, Intel Xeon).", "def2-TZVPD single points in PySCF, in four functionals in SMD water, and in ωB97M-V also in C-PCM and a vacuum, 12 runs (3 to 22 atoms): 11 to 1,196 s each on 4 vCPUs (AMD EPYC).", "vibrations by B3LYP-D4 in C-PCM water, in PySCF, 4 runs (16 to 19 atoms): 235 to 519 s each on 16 vCPUs (AMD EPYC).", "a search of outer waters by a learned potential (OrbMol-v2, with a cheap continuum), 7 runs (39 to 55 atoms): 355 to 1,441 s each on 32 vCPUs (AMD EPYC, Intel Xeon).", "relaxation with outer waters by B3LYP-D4 in C-PCM water, in PySCF, 7 runs (39 to 55 atoms): 247 to 1,444 s each on 16 vCPUs (AMD EPYC, Intel Xeon).", "vibrations with outer waters by B3LYP-D4 in C-PCM water, in PySCF, 15 runs (39 to 55 atoms): 815 to 3,472 s each on 32 vCPUs (AMD EPYC, Intel Xeon).", "def2-TZVPD single points in PySCF, in three functionals in SMD water, 3 runs (55 atoms): 1,292 to 1,897 s each on 16 vCPUs (AMD EPYC).", "def2-TZVPD single points in PySCF, in three functionals in SMD water, 3 runs (39 atoms): 822 to 1,044 s each on 8 vCPUs (AMD EPYC, Intel Xeon).", "a search by a learned potential (OrbMol-v2, with a cheap continuum and a closed-shell stand-in for the centre), with single points and forces by B3LYP-D4 in C-PCM water in PySCF (22 atoms): 420 s on 8 vCPUs (AMD EPYC).", "def2-TZVPD single points in PySCF, in three functionals in SMD water (55 atoms): 1,268 s on 32 vCPUs (AMD EPYC)."]}